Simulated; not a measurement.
{"formula": "AgVS2", "space_group": "C2/m", "property": "magnetic ground state among collinear orders", "method": {"name": "r²SCAN", "program": "dft", "known_error": "On metals of V to Ni other than oxides and halides in our tests, it told rightly whether a magnet has a net moment or is an antiferromagnet in 82 of 96, made strong magnets' net moments 14% too large on average, and gave moments to 13 of 22 that have no magnetic order. Its competing phases and elements may have used any of our builds. Put on one zero, their energies agreed within 0.13 meV per atom in nine of ten, but about one magnetic run in fifty ended in another state."}, "notes": ["The moments are spins alone, and a site's is that within a sphere whose radius is about 0.4 of its atom's shortest bond.", "Plain r²SCAN's moments in the antiferromagnetic metals that we tested were about right where the measured ones are large, but 1 to 2 μB too high where those are about 2 μB or less. Plain r²SCAN also gives moments, small or large, to many metals that have no magnetic order."], "caution": "Some of these results are doubtful; see the notes after them.", "values": {"magnetic_order": "antiferromagnetic", "kind_of_order_is_decided_in_this_method": true, "net_moment_μB_per_formula_unit": 0.0, "site_moments_μB": {"V": [1.6, -1.6], "S": [0.04, -0.04]}, "list_of_orders": [{"order": "spins opposed in half of the V–V pairs at 3.45 Å, all at 3.47 Å, all at 5.95 Å and half at 7.70 Å", "energy_meV_per_magnetic_atom": -42}, {"order": "spins opposed in half of the V–V pairs at 3.45 Å, all at 3.47 Å, none at 5.95 Å and half at 7.70 Å", "energy_meV_per_magnetic_atom": -37}, {"order": "the ground state's order (spins opposed in all of the V–V pairs at 3.45 Å, none at 3.47 Å, none at 5.95 Å and none at 7.70 Å)", "energy_meV_per_magnetic_atom": -17.7}, {"order": "spins opposed in none of the V–V pairs at 3.45 Å, none at 3.47 Å, none at 5.95 Å and all at 7.70 Å", "energy_meV_per_magnetic_atom": -9.5}, {"order": "parallel spins", "energy_meV_per_magnetic_atom": 0}]}, "structure": {"cell": {"a": 6.053, "b": 3.414, "c": 7.597, "beta": 101.23}, "sites": [["Ag", "2a", 0, 0, 0], ["V", "2d", 0, 0.5, 0.5], ["S", "4i", 0.1196, 0, 0.3162]], "relaxed_in": "r²SCAN", "starting_structure": "a calculated one from the Alexandria database"}, "ground_state": {"method": "r²SCAN", "program": "dft", "energy_above_hull_meV_per_atom": 15}, "notes_on_the_results": {"notes": ["By their coarse meshes of k-points, the list's energies can be several meV off.", "The crystal's relaxation began in space group C2/m with 8 atoms in the primitive cell, and ended within 0.03 Å of a smaller cell in that group.", "Another structure of this formula, one built by analogy in space group P6_3/mmc, lies 9 meV per atom below the crystal.", "Spins are parallel out to 3.41 Å, and opposed in all of the V–V pairs at 3.47 Å.", "This is the lowest state found from 25 collinear starts. The list's distances and energies, per V, are from rougher runs with fewer k-points, on one structure from earlier in the search, far from the final one. With the two compared states relaxed and with the full k-points, this state lies 27 meV per V below parallel spins. The list leaves out further states, from +0.4 up.", "Parallel spins gain 227 meV per V over the state without moments, to which they first led, when they are relaxed from the opposed order's symmetrised structure and larger moments. That shifts atoms by up to 0.23 Å, and the gain includes any tilts or other moves that come with it. The comparison of the orders is with that state.", "The ground state's bands, in r²SCAN, touch or overlap only slightly, and that functional can close a real gap."]}}